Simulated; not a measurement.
{"formula": "CsYFeS3", "space_group": "P2_1/m", "property": "magnetic ground state among collinear orders", "method": {"name": "r²SCAN+rVV10", "program": "dft", "known_error": "On insulators without a U in our tests, it told rightly whether a magnet has a net moment or is an antiferromagnet in 124 of 135, missed measured ordered moments by 0.4 μB on average, and gave an order to 9 of 22 that really have none. Its competing phases and elements may have used any of our builds. Put on one zero, their energies agreed within 0.13 meV per atom in nine of ten, but about one magnetic run in fifty ended in another state."}, "notes": ["The moments are spins alone, and a site's is that within a sphere whose radius is about 0.4 of its atom's shortest bond.", "A label such as S1 counts that element's sites, in the structure's order.", "r²SCAN's large moments can open a gap in a chalcogenide or pnictide of Fe, Co or Ni that is really a metal, as FeSe is, though a real gap may also be over twice as wide.", "r²SCAN puts the magnetic metals Cr, Fe and Co too low in energy beside many of their compounds, so this crystal's energy above the hull may be too high."], "caution": "Some of these results are doubtful; see the notes after them.", "values": {"magnetic_order": "antiferromagnetic", "kind_of_order_is_decided_in_this_method": true, "net_moment_μB_per_formula_unit": 0.0, "site_moments_μB": {"Fe": [3.1, -3.1], "S1": [0.07, -0.07], "S3": [0.06, -0.06]}, "list_of_orders": [{"order": "spins opposed in none of the Fe–Fe pairs at 2.67 Å, all at 8.67 Å and none at 9.09 Å", "energy_meV_per_magnetic_atom": -2.0}, {"order": "spins opposed in none of the Fe–Fe pairs at 2.67 Å, none at 8.67 Å and all at 9.09 Å", "energy_meV_per_magnetic_atom": -1.4}, {"order": "spins opposed in 1/4 of the Fe–Fe pairs at 2.67 Å, 1/4 at 8.67 Å and 3/4 at 9.09 Å", "energy_meV_per_magnetic_atom": -1.3}, {"order": "spins opposed in 1/4 of the Fe–Fe pairs at 2.67 Å, 1/4 at 8.67 Å and 1/4 at 9.09 Å", "energy_meV_per_magnetic_atom": -1.0}, {"order": "parallel spins", "energy_meV_per_magnetic_atom": 0}, {"order": "the ground state's order (spins opposed in half of the Fe–Fe pairs at 2.67 Å, half at 8.67 Å and half at 9.09 Å)", "energy_meV_per_magnetic_atom": 11.8}, {"order": "spins opposed in all of the Fe–Fe pairs at 2.67 Å, all at 8.67 Å and all at 9.09 Å", "energy_meV_per_magnetic_atom": 151}]}, "structure": {"cell": {"a": 9.381, "b": 3.954, "c": 9.592, "beta": 111.2}, "sites": [["Cs", "2e", 0.2113, 0.25, 0.2393], ["Y", "2e", 0.6663, 0.25, 0.1419], ["Fe", "2e", 0.0747, 0.25, 0.5947], ["S", "2e", 0.1266, 0.25, 0.8478], ["S", "2e", 0.526, 0.25, 0.8428], ["S", "2e", 0.8175, 0.25, 0.4581]], "relaxed_in": "r²SCAN+rVV10", "starting_structure": "a calculated one from the Open Quantum Materials Database"}, "ground_state": {"method": "r²SCAN+rVV10", "program": "dft", "energy_above_hull_meV_per_atom": 31}, "notes_on_the_results": {"notes": ["By their coarse meshes of k-points, the list's energies can be several meV off.", "Spins are opposed in half of the Fe–Fe pairs at 2.71 Å. The spins form alternating (012) layers, 3.0 Å apart.", "This is the lowest state found from 12 collinear starts. The list's distances and energies, per Fe, are from rougher runs with fewer k-points, on the structure relaxed from parallel spins. With the two compared states relaxed and with the full k-points, this state lies 34 meV per Fe below parallel spins. The order that is lowest in the list has no final run to set against this one, so the pattern of the opposed spins is in doubt. The list leaves out further states, from −0.7 up.", "In its magnetic order, a distortion shifts atoms by up to 0.06 Å, which is averaged out in the structure that is given."]}}